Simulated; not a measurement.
{"formula": "PtV2Te6", "space_group": "C2/m", "property": "magnetic ground state among collinear orders", "method": {"name": "r²SCAN+rVV10", "program": "dft", "known_error": "On metals of V to Ni other than oxides and halides in our tests, it told rightly whether a magnet has a net moment or is an antiferromagnet in 82 of 96, made strong magnets' net moments 14% too large on average, and gave moments to 13 of 22 that have no magnetic order. Its competing phases and elements may have used any of our builds. Put on one zero, their energies agreed within 0.13 meV per atom in nine of ten, but about one magnetic run in fifty ended in another state."}, "notes": ["The moments are spins alone, and a site's is that within a sphere whose radius is about 0.4 of its atom's shortest bond.", "A label such as Te1 counts that element's sites, in the structure's order.", "The values with spin–orbit coupling rest on a further run, with no atom moved and the spins started along c. All the others leave it out.", "Plain r²SCAN's moments in the antiferromagnetic metals that we tested were about right where the measured ones are large, but 1 to 2 μB too high where those are about 2 μB or less. Plain r²SCAN also gives moments, small or large, to many metals that have no magnetic order."], "caution": "Some of these results are doubtful; see the notes after them.", "structure": {"cell": {"a": 13.852, "b": 3.867, "c": 9.032, "beta": 104.07}, "sites": [["Pt", "2a", 0, 0, 0], ["V", "4i", 0.3151, 0, 0.6381], ["Te", "4i", 0.0398, 0, 0.3079], ["Te", "4i", 0.3196, 0, 0.3468], ["Te", "4i", 0.3617, 0, 0.9526]], "relaxed_in": "r²SCAN+rVV10", "starting_structure": "a calculated one from the Alexandria database"}, "values": {"magnetic_order": "antiferromagnetic", "kind_of_order_is_decided_in_this_method": true, "net_moment_μB_per_formula_unit": 0.0, "site_moments_μB": {"V": [1.79, -1.79], "Te1": [0.1, -0.1], "Te2": [0.13, -0.13], "Te3": [0.04, -0.04]}, "with_spin_orbit": {"sizes_of_spin_moments_μB": {"V": 1.81}}, "without_it_on_the_same_k_points": {"sizes_of_spin_moments_μB": {"V": 1.79}}, "list_of_orders": [{"order": "the ground state's order (spins opposed in none of the V–V pairs at 3.32 Å, none at 6.23 Å, all at 7.28 Å and none at 7.33 Å)", "energy_meV_per_magnetic_atom": -14.8}, {"order": "spins opposed in none of the V–V pairs at 3.32 Å, all at 6.23 Å, all at 7.28 Å and all at 7.33 Å", "energy_meV_per_magnetic_atom": -4.4}, {"order": "spins opposed in none of the V–V pairs at 3.32 Å, all at 6.23 Å, none at 7.28 Å and all at 7.33 Å", "energy_meV_per_magnetic_atom": -1.0}, {"order": "parallel spins", "energy_meV_per_magnetic_atom": 0}, {"order": "spins opposed in all of the V–V pairs at 3.32 Å, none at 6.23 Å, all at 7.28 Å and none at 7.33 Å", "energy_meV_per_magnetic_atom": 101}]}, "ground_state": {"method": "r²SCAN+rVV10", "program": "dft", "energy_above_hull_meV_per_atom": 67}, "notes_on_the_results": {"notes": ["By their coarse meshes of k-points, the list's energies can be several meV off.", "Spins are parallel out to 7.19 Å, and opposed in all of the V–V pairs at 7.26 Å and in none at 7.32 Å. The spins form (001) layers 2.4 to 6.3 Å apart, two up and two down.", "This is the lowest state found from 13 collinear starts. The list's distances and energies, per V, are from rougher runs with fewer k-points, on the structure relaxed from parallel spins. With the two compared states relaxed and with the full k-points, this state lies 14.6 meV per V below parallel spins. The list leaves out further states, from +66 up."]}}